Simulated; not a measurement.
{"formula": "Ca2PbO4", "space_group": "Pbam", "property": "lattice thermal conductivity", "of": {"temperature_K": 600}, "method": {"name": "the phonons' Boltzmann equation with three-phonon, four-phonon and isotope scattering, and wave-like tunnelling between branches, on forces from r²SCAN", "program": "The DFT code, phono3py 4.13 and FourPhonon 1.3, with our own scripts for the force constants", "known_error": "In our test of r²SCAN near 300 K on 7 crystals with such strongly damped phonons, it was typically a factor of 1.4 from the measured value, and mostly too low."}, "notes": ["The conductivity is a mean over directions, for the perfect lattice as it is at 0 K, whether or not that survives to this temperature.", "The force constants were fitted to the forces in 100 randomly displaced supercells, with Born charges found by perturbation theory with r²SCAN.", "The strongest bonds set the cubic forces' share, which says little of a loosely held atom.", "The carriers' medians are weighted by the heat that each mode carries, and that of the free path needn't be the product of the other two. These medians follow whichever modes still carry the heat, so more scattering can raise them.", "Branches are counted from the lowest at each wavevector.", "The phonons' mesh has 585 wavevectors, and a listed mode's share of the heat is that of all its equivalent wavevectors together. The modes nearest Γ also stand for the longer waves that the mesh misses, so their shares, and those of the lowest frequencies, depend on the mesh.", "Tunnelling between branches is in the conductivity, and is left out of the shares of the heat and of the medians.", "Wavevectors q are in the reciprocal axes of the conventional cell.", "The vibrations are calculated without spin–orbit coupling, which can shift them with such heavy atoms.", "The remaining notes are on the crystal's structure and ground state.", "The gap in r²SCAN is typically 20 to 30% too narrow, by our tests."], "caution": "Some of these results are doubtful; see the notes after them.", "values": {"conductivity_W_per_m_K": 3.8, "conductivity_by_axis_W_per_m_K": {"a": 3.0, "b": 3.1, "c": 5.3}, "isotopically_pure_conductivity_W_per_m_K": 3.8, "conductivity_in_100_nm_grains_W_per_m_K": 3.0, "conductivity_by_axis_within_one_100_nm_grain_W_per_m_K": {"a": 2.3, "b": 2.4, "c": 4.3}, "frequency_below_which_heat_is_carried_in_100_nm_grains_cm-1": {"50%": 91, "90%": 291}, "percent_of_heat_by_the_lowest_three_branches_in_100_nm_grains": 47, "lattice_thermal_diffusivity_mm2_per_s": 1.3, "isochoric_heat_capacity_MJ_per_m3_K": 2.85, "heat_carriers": {"median_free_path_nm": 13, "median_speed_km_per_s": 2.8, "median_lifetime_ps": 4.3, "percent_of_heat_capacity_that_carries_half_the_heat": 1.1}, "frequency_below_which_heat_is_carried_cm-1": {"50%": 67, "90%": 251}, "percent_of_heat_by_frequency_cm-1": {"0 to 50": 35, "50 to 100": 31, "100 to 150": 11, "150 to 200": 7, "200 to 250": 5, "250 to 300": 3, "300 to 350": 2, "350 to 400": 1, "over 400": 4}, "percent_of_heat_by_branch": {"1": 14, "2": 24, "3": 21, "4": 7, "5": 6, "6": 3, "7 to 42": 26}, "modes_that_carry_the_most_heat": [{"branch": 3, "at": "q = (0, 0, 1/13)", "equivalent_wavevectors": 2, "frequency_cm-1": 46, "speed_km_per_s": 5.8, "lifetime_ps": 24, "percent_of_heat": 3.8}, {"branch": 2, "at": "q = (0, 1/5, 0)", "equivalent_wavevectors": 2, "frequency_cm-1": 23, "speed_km_per_s": 3.3, "lifetime_ps": 84, "percent_of_heat": 3.6}, {"branch": 3, "at": "q = (1/9, 0, 0)", "equivalent_wavevectors": 2, "frequency_cm-1": 39, "speed_km_per_s": 6.0, "lifetime_ps": 25, "percent_of_heat": 3.2}, {"branch": 2, "at": "q = (1/9, 0, 1/13)", "equivalent_wavevectors": 4, "frequency_cm-1": 36, "speed_km_per_s": 3.6, "lifetime_ps": 33, "percent_of_heat": 3.1}, {"branch": 2, "at": "q = (0, 0, 1/13)", "equivalent_wavevectors": 2, "frequency_cm-1": 26, "speed_km_per_s": 3.4, "lifetime_ps": 54, "percent_of_heat": 2.8}, {"branch": 2, "at": "q = (1/9, 1/5, 1/13)", "equivalent_wavevectors": 8, "frequency_cm-1": 42, "speed_km_per_s": 3.5, "lifetime_ps": 15, "percent_of_heat": 2.2}, {"branch": 3, "at": "q = (0, 1/5, 1/13)", "equivalent_wavevectors": 4, "frequency_cm-1": 59, "speed_km_per_s": 5.4, "lifetime_ps": 11, "percent_of_heat": 2.2}, {"branch": 3, "at": "q = (1/9, 1/5, 1/13)", "equivalent_wavevectors": 8, "frequency_cm-1": 65, "speed_km_per_s": 4.6, "lifetime_ps": 5.5, "percent_of_heat": 1.5}], "heat_capacity_weighted_anharmonic_linewidth_percent_of_frequency": 4.4, "cubic_forces_at_classical_thermal_displacements_percent_of_harmonic": 25, "four_phonon_percent_of_heat_carrying_phonons_scattering": 12, "tunnelling_percent_of_conductivity": 13}, "structure": {"cell": {"a": 5.833, "b": 9.781, "c": 3.387}, "sites": [["Ca", "4g", 0.0723, 0.3184, 0], ["Pb", "2b", 0, 0, 0.5], ["O", "4g", 0.2397, 0.0479, 0], ["O", "4h", 0.1399, 0.7995, 0.5]], "relaxed_in": "r²SCAN", "starting_structure": "a measured one from the Crystallography Open Database"}, "ground_state": {"method": "r²SCAN", "program": "dft", "energy_above_hull_meV_per_atom": 0, "magnetic_order": "none"}, "notes_on_the_results": {"notes": ["The conductivity would be 14% higher without four-phonon scattering, and unchanged in the relaxation-time approximation.", "Our own correction for the longest sound waves, which phono3py's mesh samples poorly, gives 12% of the conductivity.", "The grains' walls are taken to scatter every phonon. The conductivity in grains includes 0.48 W/(m K) of tunnelling, which was calculated again with the walls' scattering added to the modes' widths. The values by axis within one grain include tunnelling.", "Tunnelling isn't calculated again for the mean values without four-phonon scattering and with one isotope of each element, but is held at 0.48 W/(m K).", "By the fitted force constants, the lowest optical mode at Γ is 77 cm⁻¹, moving the atoms mostly along c, with 94% of its kinetic energy on Pb; and the lowest mode of the waves that double the cell, at q = (0, 1/2, 0), is 53 cm⁻¹, moving the atoms mostly along a, with 64% of its kinetic energy on Pb, 20% on Ca and 16% on O. A mode can be low because its atoms are heavy, so these shares needn't show which atom is held most loosely.", "At 600 K its phonons are strongly damped. Heat then also shifts their frequencies, which is left out, and can change the value by a third or more.", "A separate calculation of its harmonic spectrum, by frozen waves, found no imaginary mode at its own wavevectors."]}, "run_times": {"this_property": ["Drawing of randomly displaced supercells: 2 s on 4 vCPUs (AMD EPYC).", "r²SCAN single point, 102 runs: from 9 s (42 atoms, 12 k-points) to 41 s (70 atoms, 24 k-points) on 16 vCPUs (AMD EPYC), summing to 26 min.", "r²SCAN single point, 2 runs (42 atoms, 10 k-points): 27 to 28 s each on 4 vCPUs (AMD EPYC).", "r²SCAN DFPT permittivity and Born charges with their ground state (14 atoms, 72 k-points, further k-points of its own for the field's response): 70 s on 4 vCPUs (Intel Xeon Platinum 8375C).", "phono3py and FourPhonon, phonon Boltzmann transport with three-phonon scattering and randomly sampled four-phonon processes, after a fit of force constants to given forces (14 atoms, 585 three-phonon q-points): 3.6 min on 16 vCPUs (AMD EPYC).", "Together these used 8.1 vCPU-hours."]}}